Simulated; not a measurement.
{"formula": "MgTiW(PO4)3", "space_group": "Cc", "property": "magnetic ground state among collinear orders", "method": {"name": "r²SCAN+U (U = 1.4 eV on Ti and 3 eV on W)", "program": "dft", "known_error": "On oxides and halides with a U in our tests, it told rightly whether a magnet has a net moment or is an antiferromagnet in 158 of 184, missed measured ordered moments by 0.3 μB on average, and gave an order to 10 of 11 that really have none. Its competing phases and elements may have used any of our builds. Put on one zero, their energies agreed within 0.13 meV per atom in nine of ten, but about one magnetic run in fifty ended in another state."}, "notes": ["The moments are spins alone, and a site's is that within a sphere whose radius is about 0.4 of its atom's shortest bond. That holds only a third to three quarters of a 4d or 5d ion's spin.", "A label such as O10 counts that element's sites, in the structure's order.", "The values with spin–orbit coupling rest on a further run, with no atom moved and the spins started along c. All the others leave it out.", "The gap in r²SCAN+U may be too narrow, but a U on Mo or W can also open a gap in a crystal that is really a metal.", "The magnetic orders were compared without spin–orbit coupling, which is strong on W, and can change which is lowest.", "A U can give moments to a compound with one d electron that really has none, as it does the metal SrVO₃, and VO₂, whose ions really pair.", "With a U, an order of the d orbitals can distort a crystal far more than it really does."], "caution": "Some of these results are doubtful; see the notes after them.", "structure": {"cell": {"a": 14.649, "b": 8.663, "c": 8.592, "beta": 124.04}, "sites": [["Mg", "4a", 0, 0.2499, 0], ["Ti", "4a", 0.1433, 0.2502, 0.8672], ["W", "4a", 0.3556, 0.248, 0.6494], ["P", "4a", 0.0991, 0.3971, 0.4637], ["P", "4a", 0.2466, 0.0476, 0.258], ["P", "4a", 0.3957, 0.3977, 0.0578], ["O", "4a", 0.0126, 0.3264, 0.2654], ["O", "4a", 0.0805, 0.4277, 0.9484], ["O", "4a", 0.0867, 0.3374, 0.6152], ["O", "4a", 0.1564, 0.1508, 0.102], ["O", "4a", 0.1942, 0.0504, 0.8323], ["O", "4a", 0.2089, 0.3483, 0.4952], ["O", "4a", 0.2837, 0.3602, 0.018], ["O", "4a", 0.3036, 0.0518, 0.6877], ["O", "4a", 0.3415, 0.151, 0.4122], ["O", "4a", 0.4067, 0.3463, 0.9003], ["O", "4a", 0.4164, 0.4233, 0.5712], ["O", "4a", 0.4821, 0.3271, 0.2505]], "relaxed_in": "r²SCAN+U (U = 1.4 eV on Ti and 3 eV on W)", "starting_structure": "a calculated one from the Alexandria database"}, "values": {"magnetic_order": "ferrimagnetic", "kind_of_order_is_decided_in_this_method": false, "net_moment_μB_per_formula_unit": 1.0, "magnetisation_T": 0.052, "site_moments_μB": {"Ti": -0.7, "W": 0.91, "O10": 0.03}, "with_spin_orbit": {"sizes_of_spin_moments_μB": {"Ti": 0.7, "W": 0.89}, "net_spin_moment_μB_per_formula_unit": 0.96}, "without_it_on_the_same_k_points": {"sizes_of_spin_moments_μB": {"Ti": 0.7, "W": 0.91}, "net_spin_moment_μB_per_formula_unit": 1.0}, "list_of_orders": [{"order": "spins opposed in all of the Ti–W pairs at 4.45 Å, none at 5.06 Å and half at 5.18 Å", "energy_meV_per_magnetic_atom": -7.5}, {"order": "the ground state's order (spins opposed in all of the Ti–W pairs at 4.45 Å, all at 5.06 Å and all at 5.18 Å)", "energy_meV_per_magnetic_atom": -7.3}, {"order": "spins opposed in all of the Ti–W pairs at 4.45 Å, none at 5.06 Å and all at 5.18 Å", "energy_meV_per_magnetic_atom": -7.3}, {"order": "spins opposed in all of the Ti–W pairs at 4.45 Å, all at 5.06 Å and none at 5.18 Å", "energy_meV_per_magnetic_atom": -7.2}, {"order": "parallel spins", "energy_meV_per_magnetic_atom": 0}]}, "ground_state": {"method": "r²SCAN+U", "program": "dft", "energy_above_hull_meV_per_atom": 35}, "notes_on_the_results": {"notes": ["By their coarse meshes of k-points, the list's energies can be several meV off.", "The crystal's relaxation began in space group R3c with 36 atoms in the primitive cell, and didn't keep that symmetry.", "The lowest calculated mixture of competing phases rests on the fitted energy of W, with which that metal's compounds are usually off by 0.1 eV for each of its atoms, and seldom by over 0.3. Alloys and other metal-rich compounds of W are left out in r²SCAN+U, and one of them might lower the mixture.", "The magnetic order is undecided, since the lowest states are too close to rank with confidence. One of them has opposed spins and no net moment, and the values are for another. Spins are opposed in all of the Ti–W pairs at 4.44 Å and in all at 5.07 Å.", "No state is clearly lower than this one, of those found from 12 collinear starts. The list's distances and energies, per Ti or W atom, are from rougher runs with fewer k-points, on the structure relaxed from parallel spins. With the two compared states relaxed and with the full k-points, this state lies 8.0 meV per Ti or W atom below parallel spins. The gap depends on the order: in r²SCAN+U and on the same k-points, another state, with opposed spins and no net moment, has a gap that is 0.07 eV wider. The list leaves out further states, from −6.9 up.", "The electrons with a U may settle in several states, and this is the lowest that a search found in this cell. The orbitals with a U have less symmetry than the starting structure, and the atoms were free to follow. A run that starts from free atoms' orbitals, with high parallel spins, ends instead in a metal. That lies 23 meV per atom above the lowest state that a search of the orbitals finds, with both on a starting guess that a learned potential had relaxed and DFT hadn't."]}}